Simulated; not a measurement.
{"formula": "Cs2MgSnBr6", "space_group": "Fm-3m", "property": "electric field gradients and quadrupole couplings", "method": {"name": "r²SCAN+rVV10", "program": "dft", "known_error": "In our tests on 74 crystals, 83 quadrupole couplings of various elements lay typically 10% from the measured ones, and within 25% four times in five, though small ones can be far off."}, "notes": ["The gradients are for atoms at rest. Vzz is the tensor's principal value of largest size. A coupling is the size of eQVzz/h, for the isotope's tabulated quadrupole moment Q (Stone, IAEA, INDC(NDS)-0833, 2021).", "Spin–orbit coupling is left out, which can move the gradients at and beside Sn. In our tests it moved some heavy elements' by next to nothing, and Bi's in Bi₂Se₃ by over half.", "The remaining notes are on the crystal's structure and ground state.", "The gap of a halide in r²SCAN+rVV10 is typically 25 to 35% too narrow, by our tests."], "values": {"sites": {"Cs": {"Vzz_1e21_V_per_m2": 0.0}, "Mg": {"Vzz_1e21_V_per_m2": 0.0}, "Sn": {"Vzz_1e21_V_per_m2": 0.0}, "Br": {"Vzz_1e21_V_per_m2": 20.0, "asymmetry": 0.0, "Vzz_axis": "along ⟨100⟩ (along its bonds to Mg and Sn)", "isotope": "79Br", "quadrupole_coupling_size_MHz": 149, "highest_NQR_line_MHz": 74.6}}}, "structure": {"cell": {"a": 11.13}, "sites": [["Cs", "8c", 0.25, 0.25, 0.25], ["Mg", "4a", 0, 0, 0], ["Sn", "4b", 0.5, 0.5, 0.5], ["Br", "24e", 0.2387, 0, 0]], "relaxed_in": "r²SCAN+rVV10", "starting_structure": "a calculated one from the Alexandria database"}, "ground_state": {"method": "r²SCAN+rVV10", "program": "dft", "energy_above_hull_meV_per_atom": 23, "magnetic_order": "none"}, "notes_on_the_results": {"notes": ["Among the atoms of Br, Vzz lies along 3 different directions.", "By Löwdin's projections, Br's p orbital along the axis of Vzz holds 1.74 electrons, and the two across it 1.89 each on average. These counts move charge from anions to cations, so they compare only between sites with like neighbours, and to about 0.03 electron. In our tests an imbalance of under 0.2 electron followed the gradient poorly."]}, "run_times": {"this_property": ["r²SCAN+rVV10 single point with electric field gradients (10 atoms, 5×5×5 k-mesh): 21 s on 4 vCPUs (Intel Xeon).", "r²SCAN+rVV10 single point (10 atoms, 5×5×5 k-mesh): 21 s on 4 vCPUs (Intel Xeon).", "Together these used 2.8 vCPU-minutes."]}}